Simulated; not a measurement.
{"formula": "NdZnSbO", "space_group": "P4/nmm", "property": "Seebeck coefficient against doping and temperature", "of": {"carriers": "electrons"}, "method": {"name": "Boltzmann equation at a constant relaxation time, on r²SCAN's bands with spin–orbit coupling", "program": "VASP 6.6.1 and BoltzTraP2 26.3.1", "known_error": "In our tests on 18 doped crystals with gaps under 1 eV in r²SCAN, it missed 76 measured coefficients by 24 μV/K in the median, and nine in ten by under 100."}, "notes": ["The bands are VASP's, with its own PAW files, since our DFT code can't give spin–orbit coupling with the PAW files that we made to hold 4f in the core. So their gap without the coupling can differ from the ground state's.", "BoltzTraP2 interpolated the bands from 289 k-points that symmetry leaves distinct, and misses further points near the edges by about 3 meV.", "The undoped values hang on the gap, and the coefficient above all on the assumption that electrons and holes have the same relaxation time. At 300 K they hold only for a perfect crystal, since a real one's defects can outnumber so few carriers.", "Each mass is that of one parabolic band with as many electrons and the same conductivity or Seebeck coefficient. Those are of the electrons alone, and count the undoped crystal's own among them.", "While one sign of carrier conducts, the coefficient depends on how the relaxation time changes with energy, and not on its length. The second set of values has scattering in proportion to the density of states, which in doped crystals missed measurements by more, nearly always falling short, and sometimes had the wrong sign.", "Doping only moves the Fermi level in the static crystal's bands, which is crude at 10²¹ per cm³. Phonon drag and polarons are left out, and whether the crystal can be so doped or so heated isn't calculated.", "The remaining notes are on the crystal's structure and ground state.", "Nd is calculated as trivalent, with its 4f electrons held in the core, so their moment and levels are left out. Its PAW file is pslibrary's, regenerated with an added f projector that was set by agreement with VASP.", "The ground state's band edges weren't searched for again with spin–orbit coupling, so its gap with that may be too wide. The ground state's two gaps alone don't show whether spin–orbit coupling has inverted the bands.", "With spin–orbit coupling a gap in r²SCAN is usually too narrow, unless the bands are inverted, so it needn't be nearer the real one than the gap without.", "The ground state's values with spin–orbit coupling are our DFT code's without it, plus the changes that VASP finds in r²SCAN, since our DFT code can't add it with our PAW files that hold 4f electrons in the core."], "caution": "Some of these results are doubtful; see the notes after them.", "values": {"net_doping_per_cm3": [1e+18, 1e+19, 1e+20, 1e+21], "seebeck_coefficient_microvolt_per_K": {"300 K": [-344, -167, -42, null], "600 K": [-146, -228, -92, -62], "900 K": [-60, -140, -145, -91]}, "seebeck_coefficient_with_scattering_by_density_of_states_microvolt_per_K": {"300 K": [-286, -116, -28, null], "600 K": [-221, -186, -44, 21], "900 K": [-166, -170, -69, 38]}, "seebeck_coefficient_by_axis_microvolt_per_K": {"a": {"300 K": [-345, -168, -43, null], "600 K": [-149, -230, -92, -60], "900 K": [-62, -141, -144, -87]}, "c": {"300 K": [-318, -136, -14, null], "600 K": [-37, -174, -98, -122], "900 K": [14, -85, -214, -180]}}, "conductivity_over_relaxation_time_1e18_per_ohm_m_s": {"300 K": [0.14, 1.4, 12, null], "600 K": [0.49, 1.4, 11, 47], "900 K": [1.8, 2.2, 9.3, 46]}, "conductivity_over_relaxation_time_by_axis_1e18_per_ohm_m_s": {"a": {"300 K": [0.21, 2.0, 17, null], "600 K": [0.72, 2.0, 16, 68], "900 K": [2.7, 3.2, 14, 66]}, "c": {"300 K": [0.014, 0.12, 0.4, null], "600 K": [0.039, 0.091, 0.43, 5.9], "900 K": [0.13, 0.14, 0.49, 6.4]}}, "undoped_seebeck_coefficient_microvolt_per_K": {"300 K": -143, "600 K": -89, "900 K": -49}, "undoped_seebeck_coefficient_with_scattering_by_density_of_states_microvolt_per_K": {"300 K": -275, "600 K": -206, "900 K": -165}, "undoped_seebeck_coefficient_by_axis_microvolt_per_K": {"a": {"300 K": -147, "600 K": -92, "900 K": -51}, "c": {"300 K": -34, "600 K": 25, "900 K": 26}}, "undoped_conductivity_over_relaxation_time_1e18_per_ohm_m_s": {"300 K": 0.016, "600 K": 0.45, "900 K": 1.8}, "undoped_conductivity_over_relaxation_time_by_axis_1e18_per_ohm_m_s": {"a": {"300 K": 0.024, "600 K": 0.65, "900 K": 2.6}, "c": {"300 K": 0.0018, "600 K": 0.038, "900 K": 0.13}}, "undoped_carriers_of_each_sign_per_cm3": {"300 K": 7.2e+16, "600 K": 2.3e+18, "900 K": 1.1e+19}, "fermi_level_above_the_conduction_band_bottom_eV": {"300 K": [-0.04, 0.04, 0.22, null], "600 K": [-0.08, 0.0, 0.2, 0.5], "900 K": [-0.07, -0.03, 0.16, 0.48]}, "conductivity_mass_in_electron_masses": {"300 K": [0.2, 0.2, 0.24, null], "600 K": [0.21, 0.22, 0.26, 0.6], "900 K": [0.25, 0.26, 0.3, 0.62]}, "seebeck_mass_in_electron_masses": {"300 K": [0.32, 0.33, 0.3, null], "600 K": [0.34, 0.34, 0.35, 1.1], "900 K": [0.38, 0.38, 0.43, 1.1]}, "highest_power_factor_over_relaxation_time_1e10_W_per_m_K2_s": {"300 K": 5.4, "600 K": 18, "900 K": 38}, "doping_at_that_power_factor_per_cm3": {"300 K": 8e+20, "600 K": 1e+21, "900 K": 1e+21}, "seebeck_coefficient_at_that_power_factor_microvolt_per_K": {"300 K": -36, "600 K": -62, "900 K": -91}, "with_a_coefficient_of_at_least_100_microvolt_per_K": {"highest_power_factor_over_relaxation_time_1e10_W_per_m_K2_s": {"300 K": 4.1, "600 K": 10, "900 K": 33}, "doping_at_that_power_factor_per_cm3": {"300 K": 2e+19, "600 K": 4e+19, "900 K": 6e+20}, "seebeck_coefficient_at_that_power_factor_microvolt_per_K": {"300 K": -123, "600 K": -142, "900 K": -100}}, "gap_of_these_bands_eV": 0.23}, "structure": {"origin_choice": 2, "cell": {"a": 4.171, "c": 9.57}, "sites": [["Nd", "2c", 0.25, 0.25, 0.3829], ["Zn", "2a", 0.75, 0.25, 0], ["Sb", "2c", 0.25, 0.25, 0.8191], ["O", "2b", 0.75, 0.25, 0.5]], "relaxed_in": "r²SCAN", "starting_structure": "a calculated one from the Materials Project"}, "ground_state": {"method": "r²SCAN", "program": "our DFT code", "energy_above_hull_meV_per_atom": 0, "magnetic_order_without_4f_moments": "none"}, "notes_on_the_results": {"notes": ["The undoped crystal's own electrons and holes change the coefficient by 10 μV/K or more up to 10¹⁹ per cm³ at 600 K and up to 10¹⁹ at 900 K, and the second set's often at heavier doping and lower temperature too. Those values hang on the gap, and on giving electrons and holes the same relaxation time. r²SCAN usually makes a gap too narrow. In our DFT code and without spin–orbit coupling, HSE06 gives these bands a gap of 0.83 eV.", "The bands have a gap of 0.23 eV, against a gap of 0.44 eV without spin–orbit coupling. The 4f electrons of Nd are held in the core. That leaves out their moments, which would scatter the carriers, and their levels, which may lie in the gap and trap them.", "Within 0.3 eV of their bottom, the conduction bands have minima at Γ (one valley).", "A null Seebeck coefficient at one doping is where the Fermi level would lie over 0.5 eV beyond the gap, which wasn't calculated.", "The values without an axis are for grains of all orientations side by side. It can conduct under 5% as well along c as it does at best, so the coefficient there is of little use, and a few carriers of the other sign can set it.", "The highest power factor is sought among the dopings of 10¹⁷ to 10²¹ per cm³ that give the coefficient the carriers' own sign, and leave the Fermi level within 0.5 eV of the gap. At 600 and 900 K it is still rising at one of those limits. At 300, 600 and 900 K its coefficient is under 100 μV/K in size, so the carriers' own conduction of heat would leave a poor thermoelectric.", "The remaining notes are on the crystal's structure and ground state.", "Without spin–orbit coupling, a narrow gap in r²SCAN of a compound of Sb, Te, Hg or Tl can be too wide as well as too narrow."]}, "run_times": {"this_property": ["VASP, r²SCAN single point, 2 runs (8 atoms): 82 s (32 k-points, light settings) and 3.9 min (128 k-points) on 4 vCPUs (Intel Xeon).", "VASP, r²SCAN single point with band energies (8 atoms, 128 k-points, bands at 101 k-points): 10 min on 4 vCPUs (Intel Xeon).", "VASP, r²SCAN+SOC single point with band energies, 4 runs (8 atoms, 100 k-points): from 13 min (bands at 40 k-points) to 20 min (bands at 140 k-points) on 16 vCPUs, summing to 68 min.", "BoltzTraP2, band interpolation and Boltzmann transport (8 atoms, 14 bands, 289 irreducible k-points): 13 s on 4 vCPUs (Intel Xeon).", "BoltzTraP2, band interpolation and search for valleys (8 atoms, 14 bands, 289 irreducible k-points): 12 s on 4 vCPUs (Intel Xeon).", "Together these used 19 vCPU-hours."]}}